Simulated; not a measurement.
{"formula": "SI2O6", "space_group": "C2/c", "property": "point defect", "of": {"defect": "C on O's site", "site": ["O", "8f", 0.0215, 0.3615, 0.1471]}, "method": {"name": "DD-RSH-CAM supercell at one k-point, with the atoms held where r²SCAN+rVV10 left them after a search in PBEsol, and corrected for its size", "program": "VASP 6.6.1, with our DFT code for the band gap and the permittivities, our DFT code for the search for higher spins, and pydefect 0.10.1 for the correction", "known_error": "Four deep acceptors' levels were 0.4 to 1.2 eV deeper than measured."}, "notes": ["VASP then ran DD-RSH-CAM on four of the defect's structures and on the perfect cell, with the atoms held. Those are the states that were stable in r²SCAN or might become so, and the hybrid hasn't tested any other charge. The valence-band top is the perfect cell's highest level, moved by r²SCAN's step from its k-point to the true top, and the gap of 3.9 eV is DD-RSH-CAM's by our DFT code. These values leave out spin–orbit coupling, which narrows the ground state's gap by 0.10 eV. DD-RSH-CAM's share of exact exchange falls from 100% at short range to 21% at long range, which is the inverse of the crystal's electronic permittivity, and is half way between at 0.4 Å.", "Only the nearest neighbours are listed, so longer bonds may be left out.", "In our tests on nine oxides of Zn, Cd or main-group metals, DD-RSH-CAM's gap was always wider than the measured one, by 0.7 eV on average. So this gap may be too wide, and levels may lie nearer one edge or both than is given.", "The remaining notes are on the crystal's structure and ground state.", "The gap in r²SCAN+rVV10 is typically 20 to 30% too narrow, by our tests."], "caution": "Some of these results are doubtful; see the notes after them.", "values": {"host_band_gap_eV": 3.95, "stable_charges": [0, -1, -2], "further_charges_may_be_stable": true, "transition_levels": [{"charges": "0/-1", "above_valence_band_eV": 1.88, "below_conduction_band_eV": 2.07}, {"charges": "-1/-2", "above_valence_band_eV": null, "below_conduction_band_eV": null}]}, "structure": {"cell": {"a": 15.198, "b": 4.681, "c": 9.826, "beta": 125.14}, "sites": [["S", "4e", 0, 0.1852, 0.25], ["I", "8f", 0.1635, 0.2898, 0.7531], ["O", "8f", 0.0215, 0.3615, 0.1471], ["O", "8f", 0.0947, 0.0025, 0.3686], ["O", "8f", 0.2159, 0.4902, 0.1417]], "relaxed_in": "r²SCAN+rVV10", "starting_structure": "a calculated one from the Materials Project"}, "ground_state": {"method": "r²SCAN+rVV10", "program": "our DFT code", "energy_above_hull_meV_per_atom": 0, "magnetic_order": "none"}, "notes_on_the_results": {"notes": ["Charges from 0 to −2 were calculated, in a supercell of 54 atoms whose images lie 9.8 Å apart. There, at one mean-value k-point, away from Γ, VASP relaxed eleven defect structures with PBEsol, and then, with r²SCAN+rVV10, the best at each charge that the defect held. A relaxation stops, often at its first step in the second functional, once it is predicted to gain under 4 meV more in the first or 8 meV in the second, and that gain is counted. One that runs out of steps may have up to 50 meV left. The size correction (after Kumagai and Oba) uses a static permittivity of 4 to 47 by axis. Of three sites it is on the one that is lowest at a charge of −2, by 0.27 and 1.19 eV in PBEsol. Its other charges were started only there, and on another site its levels may differ.", "As the Fermi level rises through the gap, the defect's charge goes from 0 to −1, then −2. (0/−1) lies 1.88 eV above the valence-band top and 2.07 eV below the conduction-band bottom. No positive state was found to be stable in the gap.", "At a charge of −2, it has 1 S at 1.71 Å and 2 I at 2.01 to 2.06 Å, where O had 1 S at 1.48 Å, and one I atom has moved 1.1 Å towards the defect's site. At a charge of −1, with one unpaired electron and 66% of the atoms' spin on one C, it has 1 S at 1.71 Å and 2 I at 2.08 to 2.11 Å, where O had 1 S at 1.48 Å, and lies 1.4 Å off the site, and one O atom has moved 1.2 Å away from the defect's site. At a charge of 0, it has 1 S at 1.75 Å and 2 I at 2.08 Å, where O had 1 S at 1.48 Å, and lies 1.5 Å off the site, and one O atom has moved 1.2 Å away from the defect's site.", "Where a closed shell's last filled and first empty orbitals lay close in energy and were at least partly localised, our DFT code relaxed it in r²SCAN+rVV10 both without spin and as a triplet. For the charge of 0, where they lay 0.77 eV apart, the triplet lies 0.23 eV higher than the closed shell. Our DFT code then ran DD-RSH-CAM on both spins, each held at its own structure in r²SCAN+rVV10. In DD-RSH-CAM the triplet at 0 is 0.15 eV higher than the closed shell. That is too near for DD-RSH-CAM to settle the spin. No state with opposed spins and no net moment was sought.", "At a charge of 0, DD-RSH-CAM leaves a force of 2.0 eV/Å, net of any in the perfect cell, on an atom, so that state might gain up to some tenths of an eV by relaxing.", "No run was made at a positive charge, since the search stops where PBEsol shows no level of the defect's own for more holes, so such a state isn't ruled out.", "At one or more charges, the potentials at the distant atoms, on which the correction for the supercell's size is aligned, disagree among themselves. So that correction is unusually uncertain there, and the values that it's likeliest to spoil aren't given."]}, "run_times": {"this_property": ["Our DFT code, r²SCAN DFPT permittivity and Born charges with their ground state (18 atoms, 60 k-points, further k-points of its own for the field's response): 42 s on 16 vCPUs (AMD EPYC).", "Our DFT code, RPA@r²SCAN dielectric matrix at one q-point with its ground state (18 atoms, 3 k-points, 1,192 empty bands, 150 eV screening cutoff): 25 s on 16 vCPUs (AMD EPYC).", "Our DFT code, DD-RSH-CAM single point (18 atoms, 45 k-points): 2.4 min on 16 vCPUs (AMD EPYC).", "Our DFT code, DD-RSH-CAM's screened stand-in single point with band energies (18 atoms, 45 k-points, bands at 5 k-points): 2.6 min on 16 vCPUs (AMD EPYC).", "Our DFT code, r²SCAN single point (18 atoms, 40 k-points): 10 s on 4 vCPUs (AMD EPYC).", "Our DFT code, r²SCAN single point (18 atoms, 135 k-points): 12 s on 16 vCPUs (AMD EPYC).", "Our DFT code, r²SCAN single point with band energies (18 atoms, 40 k-points, bands at 86 k-points): 11 s on 16 vCPUs (AMD EPYC).", "Our DFT code, r²SCAN single point with band energies, 2 runs (18 atoms, 40 k-points): 13 s (bands at 18 k-points) and 17 s (bands at 26 k-points) on 4 vCPUs (AMD EPYC).", "Our DFT code, HSE06 single point with band energies (18 atoms, 45 k-points, bands at 5 k-points): 2.6 min on 16 vCPUs (AMD EPYC).", "Our DFT code, r²SCAN single point with band energies (18 atoms, 81 k-points, bands at 4 k-points): 16 s on 4 vCPUs (AMD EPYC).", "Our DFT code, r²SCAN DFPT Γ-point phonons, permittivity and Born charges with their ground state (18 atoms, 60 k-points, further k-points of its own for the field's response): 72 s on 16 vCPUs (AMD EPYC).", "Our DFT code, r²SCAN DFPT Γ-point phonons with their ground state (18 atoms, 225 k-points): 93 s on 16 vCPUs (AMD EPYC).", "pydefect, finite-size charge corrections, 18 runs: 2 to 11 s each on 4 vCPUs, summing to 75 s.", "Our DFT code, r²SCAN+rVV10 relaxation of a supercell's atoms, to compare its spins, 2 runs (54 atoms, 1 k-point): 3.1 min (4 steps) and 12 min (spin-polarised, 12 steps) on 4 vCPUs (Intel Xeon).", "Our DFT code, DD-RSH-CAM single point of a supercell, to compare its spins, 2 runs (54 atoms, 1 k-point): 2.7 min and 4.2 min (spin-polarised) on 4 vCPUs (Intel Xeon).", "Its runs, timed or not, include those on the perfect crystal, and the semilocal search for the defect's structures."]}}